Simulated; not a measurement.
{"formula": "TiCr2", "space_group": "P6_3/mmc", "property": "surface energy and work function", "of": {"face": "(1 0 -1 1)", "terminations": ["Cr, with TiCr at 0.36 Å beneath it as cut", "TiCr, with Ti at 0.65 Å beneath it as cut"]}, "method": {"name": "r²SCAN on a slab", "program": "dft", "known_error": "In our r²SCAN tests, work functions were 0.2 eV too low on average and up to 0.7 (37 faces of 16 crystals), and five elements' mean surface energies within 21% of measurement; compounds' are untested."}, "notes": ["The slab has no spin, so any moment that Cr would take up at the face is left out.", "The surface stress is rough: in our test on one face of a metal, it went from 0.8 to 1.9 N/m with the mesh and the thickness.", "The slab's two sides differ, so its energy and stress are their means, and any pair of numbers is in the order of the terminations.", "The slab is bare and stoichiometric. A learned potential (PET-OMat) chose its cut and starting positions, from which r²SCAN relaxed it, with its middle held. A reconstruction may have been missed, and no other thickness was tried.", "The remaining notes are on the crystal's structure and ground state.", "A real form can lie above another if it is made at high pressure or temperature. DFT can also misrank two forms, as r²SCAN puts rutile above anatase, and hcp Co above bcc.", "r²SCAN puts the magnetic metals Cr, Fe and Co too low in energy beside many of their compounds, so one that has been made can seem unstable, most of all where that element is among its competing phases."], "caution": "The crystal's structure or ground state is in some doubt; see the notes after the results.", "values": {"mean_surface_energy_J_per_m2": 3.25, "work_function_eV": [3.46, 3.54], "mean_tensile_surface_stress_averaged_over_directions_N_per_m": 2.8, "outer_atoms_move_out_from_slab_middle_A": [{"Cr": -0.15}, {"Ti": -0.16, "Cr": -0.29}]}, "structure": {"cell": {"a": 4.856, "c": 7.784}, "sites": [["Ti", "4f", "1/3", "2/3", 0.0604], ["Cr", "2a", 0, 0, 0], ["Cr", "6h", 0.8301, 0.6602, 0.25]], "relaxed_in": "r²SCAN", "starting_structure": "a measured one from the Crystallography Open Database", "slab": {"atoms": 36, "thickness_A": 11.1, "surface_cell": {"a": 4.86, "b": 9.17, "gamma": 74.7}}}, "ground_state": {"method": "r²SCAN", "program": "dft", "energy_above_hull_meV_per_atom": 103, "magnetic_order": "none"}, "notes_on_the_results": {"notes": ["Relaxing forms new Cr–Cr bonds of 1.77 Å in place of severed ones.", "The cut breaks 39.6 Ti–Cr (2.84 Å), 20.9 Cr–Cr (2.41 to 2.47 Å) and 11.6 Ti–Ti (2.95 to 2.96 Å) bonds per nm², for the two new faces together.", "Another cut of this face gives 3.23 J/m².", "The remaining notes are on the crystal's structure and ground state.", "Its volume ends 6% smaller than in the measured structure from which it began, which is beyond the usual error.", "Another structure of this formula, one from the Materials Project in space group Fd-3m, lies 21 meV per atom below the crystal."]}, "run_times": {"this_property": ["The learned potential PET-OMat, first guess at the structure, which DFT may not use (12 atoms): 9 s on 4 vCPUs (Intel Xeon).", "The learned potential PET-OMat, screening and relaxations of candidate slabs, 3 runs (at most 112 atoms): from 70 s (1 face) to 2.8 min (12 faces) on 16 vCPUs (Intel Xeon), summing to 5.2 min.", "r²SCAN relaxation in a fixed cell, 5 runs (cell with vacuum): from 27 s (24 atoms, 64 k-points, 6 steps) to 5.8 min (72 atoms, 16 k-points, 8 steps) on 16 vCPUs, summing to 11 min.", "r²SCAN single point, 8 runs: from 21 s (24 atoms, 144 k-points, cell with vacuum) to 4.5 min (72 atoms, 36 k-points, cell with vacuum) on 16 vCPUs, summing to 11 min.", "r²SCAN single point, 2 runs (12 atoms, 1,296 k-points): 64 s to 6.5 min each on 4 vCPUs (Intel Xeon).", "Together these used 7.8 vCPU-hours.", "These runs were for 5 cuts of its faces together."]}}